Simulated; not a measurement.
{"property": "formation energy and charge levels of a defect in a 2D semiconductor or insulator", "host": "monolayer h-BN (honeycomb)", "formula": "BN", "defect": "Re on a site of B beside O on a site of N", "symbol": "Re_B–O_N", "series": ["Atoms on a site of B, beside O on a site of N, in monolayer h-BN, with what is put in changing", "Monolayers with Re on the site of a cation beside O on the site of an anion, with the host changing"], "method": "Plane-wave PAW DFT in our DFT code, on a free-standing monolayer that repeats only in its plane, with no symmetry and no vibrations. r²SCAN+rVV10 made 84 rough relaxations in a cell of 50 sites at one k-point, from different sites, remade bonds, random moves and net spins, and from the lowest neutral shapes among 120 relaxations in a learned potential. The search had no starts from the learned potential PET-MAD. In 3,051 other cases its starts gave a neutral form over 0.1 eV (4% of a typical gap) below the other first starts' in 1.0%, and such a form of another defect in 2.4%. That test covered only neutral states. r²SCAN+rVV10 relaxed the lowest few at each charge in the main cell of 162 sites at Γ, and HSE06, which has no dispersion here, relaxed the lowest few of those, and each charge's shape at the next. r²SCAN+rVV10 also tried HSE06's lowest. rev-vdW-DF2 relaxed only r²SCAN+rVV10's lowest, or failing that HSE06's. Each of these three functionals has its own lattice, which is held. Forces were brought under 0.025 eV/Å. The charges from −2 to +2 were tried. The screened hybrid is a single point on HSE06's structure. It is r²SCAN with a share of exact exchange that follows the sheet's calculated screening, from 18% at short range to 100% at long range. Spin–orbit coupling is only in the values that name it, which are single points with any moment along the normal. Each listed charge's lowest state in the main cell was tested by our DFT code's search for lower electronic states. A charged cell is corrected to a lone defect by our own form of the dielectric-slab correction (after Komsa and others, Phys. Rev. X 4, 031044), with r²SCAN+rVV10's static polarisabilities and the far atoms' potentials.", "lab_check_and_known_error": "This kind missed its lab check for levels, sites and ionisation energies, and passed it for the type of doping. The levels were measured by tunnelling in Mo and W dichalcogenides on substrates, while these sheets are free, and are themselves uncertain by 0.1 to 0.35 eV. With spin–orbit shifts added, HSE06's one-electron levels missed 21 measured depths by 0.30 eV on average (14% of the gap, against a mark of 10%), mostly by being shallower, and ordered 87% of clearly different pairs rightly. Its charge transition levels missed 12 by 0.29 eV (15%), the screened hybrid's by 0.27 (14%), and both ordered only 55% rightly. HSE06 had the measured type of doping in 24 of 26 cases, and the site, shape or spin in 10 of 14, some of them measured on thicker crystals, and two hosts' ionisation energies missed by 3% on average. Before doubtful measurements were set aside those were 25 of 29, 10 of 15 and, for three hosts, 6%. No formation energy was checked against a measurement. In r²SCAN+rVV10, and mostly in Mo and W dichalcogenides, a cell about twice as large moved formation energies and levels by 0.02 eV on average (under 1% of the mean energy or gap), though a shallow carrier's can move by 0.2. In that functional VASP repeated 49 formation energies to 0.02 eV on average (0.7% of their mean size), and 99 levels to under 0.01 eV (0.3% of the gap). In 59 cases from across this kind, a search with three times the starts found an HSE06 state that was over 0.1 eV lower (4% of a typical gap) at 10 of 195 charges, by up to 0.85 eV, though at none in a Mo or W dichalcogenide.", "definitions": "A defect counts as named while its guests stay near their sites and no other atom leaves its own by most of a bond. Other defects of the same atoms, such as swaps, weren't searched in full. Charge transition levels are thermodynamic, between the lowest shapes and spins found at each charge, and include the weakly screened energy of charging a sheet in vacuum. Of the band gaps, only the screened hybrid's and G₀W₀'s have that energy too, so a level just beyond another method's edge (a negative depth) can be inside a free sheet's gap. The screened hybrid's depths can be a few tenths of an eV too large, as its gap is mostly wider than G₀W₀'s and lacks spin–orbit coupling. A substrate or a dielectric would narrow the gap, and make donors and acceptors shallower. A carrier spreads over the cell if its mean weight on the outer half of the atoms is over 60% of that on all. A charge that is only such a carrier isn't counted, and a method that doesn't hold a charge has no value for its levels. A defect that is positive at mid-gap acts as a donor, and one that is negative as an acceptor, while a neutral one may still be a deep trap. There two charges are given where a level lies within 0.1 eV, and a neutral defect's spread carrier counts as given up. The screening length is 2π times the in-plane polarisability. One-electron levels are Kohn–Sham eigenvalues above that method's valence band, aligned by the far atoms with no charge correction. They're among the ten bands on either side of the last filled one, less those that spread over the cell. Without spin or spin–orbit coupling each holds two electrons. HSE06's solid reservoirs have r²SCAN+rVV10's cells, which are scaled to its own minimum unless they hold layers, chains or molecules. In a limit that is rich in one of the host's elements, the monolayer sets the other's, and no further compound is considered. A method in which the monolayer is unstable against its elements has no such limits. Heights count from the bent sheet, and nearest atoms are in Å from the defect's middle, with z along the normal. Moments are Hirshfeld's. A small v is a vacancy.", "notes": ["In HSE06 at the charges 0 and -1 the O is bonded only to the Re, so the pair's name fits poorly there.", "The bottom of this sheet's conduction band is a weakly bound state near the vacuum level, so depths from it are less sure.", "HSE06 suits metals poorly, so its formation energies that rest on metallic Re are less sure, though the levels don't rest on that. In HSE06, r²SCAN+rVV10 and rev-vdW-DF2 that metal has a cohesion of about 6.8, 8.0 and 8.1 eV an atom.", "Re_B–O_N(+1) bends or strains the whole cell, so its energy depends on the cell's size.", "Re_B–O_N(-1) bends or strains the whole cell, so its energy depends on the cell's size.", "In HSE06 the level to the charge +2 lies well inside the valence band, and isn't listed.", "At the charge -2, HSE06 didn't hold a further electron at the defect."], "host_values": {"lattice_constants_Å": {"HSE06": [2.495], "r²SCAN+rVV10": [2.499], "rev-vdW-DF2": [2.509]}, "bonds_in_HSE06_Å": {"B–N": [1.44]}, "band_gap_eV": {"HSE06": 5.67, "screened hybrid": 7.72, "r²SCAN+rVV10": 5.21, "rev-vdW-DF2": 4.36, "r²SCAN+rVV10 with spin–orbit coupling": 5.21, "G₀W₀ from r²SCAN, on HSE06's structure": 7.34}, "valence_band_from_the_vacuum_eV": {"HSE06": -6.57, "screened hybrid": -7.85, "r²SCAN+rVV10": -6.04, "rev-vdW-DF2": -5.97, "r²SCAN+rVV10 with spin–orbit coupling": -6.04}, "static_screening_length_in_r²SCAN+rVV10_Å": 8.6, "formation_energy_eV_per_formula_unit": {"HSE06": -2.67, "r²SCAN+rVV10": -2.69, "rev-vdW-DF2": -2.55}}, "formation_energy_when_neutral_eV": {"caution": "Some of these results are doubtful; see the notes after them.", "from hcp Re, O₂ gas, α-B and N₂ gas": {"HSE06": 6.11, "r²SCAN+rVV10": 6.18, "rev-vdW-DF2": 5.94}, "on the two limits": "They are lower bounds, since a guest's own compounds with the host's elements may form first, which can raise them by several eV.", "B-rich, with Re from hcp Re and O from O₂ gas": {"HSE06": 3.44, "r²SCAN+rVV10": 3.49, "rev-vdW-DF2": 3.39}, "N-rich, with Re from hcp Re and O from O₂ gas": {"HSE06": 3.44, "r²SCAN+rVV10": 3.49, "rev-vdW-DF2": 3.39}, "notes_on_the_results": {"caution": ["The defect bends or strains the whole cell, so its energies depend on the cell's size, and a substrate would change them."]}}, "energy_to_part_it_into_its_two_neutral_defects_eV": {"HSE06": 4.1, "r²SCAN+rVV10": 4.11, "rev-vdW-DF2": 4.31}, "charge_with_the_Fermi_level_at_mid_gap": {"HSE06": "0", "screened hybrid": "0", "r²SCAN+rVV10": "0", "rev-vdW-DF2": "0"}, "charges_stable_within_the_gap": {"HSE06": [1, 0, -1], "screened hybrid": [1, 0, -1]}, "charge_transition_levels": [{"transition": "(+1/0)", "from_the_vacuum_eV": {"HSE06": -5.77, "screened hybrid": -5.58, "r²SCAN+rVV10": -5.92, "rev-vdW-DF2": -6.55, "r²SCAN+rVV10 with spin–orbit coupling": -5.93}, "above_the_valence_band_eV": {"HSE06": 0.79, "screened hybrid": 2.26, "r²SCAN+rVV10": 0.12, "rev-vdW-DF2": -0.57, "r²SCAN+rVV10 with spin–orbit coupling": 0.11}, "below_the_conduction_band_eV": {"HSE06": 4.87, "screened hybrid": 5.46, "r²SCAN+rVV10": 5.08, "rev-vdW-DF2": 4.94, "r²SCAN+rVV10 with spin–orbit coupling": 5.09}}, {"transition": "(0/-1)", "from_the_vacuum_eV": {"HSE06": -2.62, "screened hybrid": -2.61, "r²SCAN+rVV10": -2.51, "rev-vdW-DF2": -2.86, "r²SCAN+rVV10 with spin–orbit coupling": -2.5}, "above_the_valence_band_eV": {"HSE06": 3.95, "screened hybrid": 5.23, "r²SCAN+rVV10": 3.53, "rev-vdW-DF2": 3.11, "r²SCAN+rVV10 with spin–orbit coupling": 3.54}, "below_the_conduction_band_eV": {"HSE06": 1.72, "screened hybrid": 2.49, "r²SCAN+rVV10": 1.68, "rev-vdW-DF2": 1.25, "r²SCAN+rVV10 with spin–orbit coupling": 1.67}}], "agreement_of_the_methods": "HSE06, r²SCAN+rVV10 and rev-vdW-DF2 agree on the sign of the formation energy from the elements, and span 0.24 eV, or 4% of the largest. HSE06, screened hybrid, r²SCAN+rVV10 and rev-vdW-DF2 agree on its charge at mid-gap. From the vacuum, the 4 functionals' (+1/0) levels span 0.97 eV, or 17% of HSE06's gap. From the vacuum, the 4 functionals' (0/-1) levels span 0.35 eV, or 6% of HSE06's gap.", "states": [{"charge": 1, "method": "HSE06", "net_spin_μB": 4, "structure": "One Re lies 1.37 Å along the normal and 0.18 Å sideways from a site of B, with 2 N at 1.87 Å, 1 O at 2.32 Å and 2 B at 2.79 Å. One O lies 0.12 Å along the normal and 0.14 Å sideways from a site of N, with 2 B at 1.41 Å and 1 Re at 2.32 Å. The two sites are 1.44 Å apart. The sheet bends by 0.8 Å across the cell. The Re and the O are 2.32 Å apart.", "largest_moments_μB": ["Re 3.38", "O 0.11", "N 0.11", "N 0.11"], "Bader_charges_e": ["Re +1.43", "O -1.60"], "one_electron_levels_in_the_gap_eV": {"HSE06": ["3.12 (×2): up, empty, 62% on Re, 26% on N, 10% on B", "5.44 (×2): up, empty, 67% on B, 24% on N, 6% on Re", "2.70: down, empty, 76% on Re, 12% on N, 8% on B", "2.88: down, empty, 70% on Re, 17% on N, 10% on B", "3.11: down, empty, 80% on Re, 12% on N, 6% on B", "3.56: down, empty, 68% on Re, 15% on N, 9% on B, 8% on O", "4.16: down, empty, 62% on Re, 28% on N, 9% on B", "4.26: down, empty, 59% on Re, 21% on N, 16% on B", "5.48: down, empty, 75% on B, 22% on N", "5.61: down, empty, 68% on B, 26% on N"], "r²SCAN+rVV10 with spin–orbit coupling": ["1.66: empty", "2.08: empty", "2.14: empty", "2.44: empty", "2.59: empty", "2.79: empty", "3.39: empty", "3.66: empty", "4.68: empty", "4.73 (×2): empty", "4.88 (×2): empty", "4.95: empty", "5.11 (×2): empty", "5.19: empty"]}, "charge_correction_eV": 0.93, "nearest_atoms": ["Re 0.00 -0.65 2.07", "O 0.00 1.11 0.56", "B -1.25 1.75 0.41", "B 1.25 1.75 0.41", "N 1.44 -1.28 1.05", "N -1.44 -1.28 1.05", "N -1.25 3.15 0.22", "N 1.25 3.15 0.22", "N 2.47 0.97 0.48", "N -2.47 0.97 0.48", "B 2.56 -0.47 0.60", "B -2.56 -0.47 0.60", "B 1.30 -2.70 0.70", "B -1.30 -2.70 0.70", "B 0.00 3.88 0.16", "N 0.00 -3.35 0.65"], "next_states_found": [{"higher_by_eV": {"HSE06": 0.37}, "net_spin_μB": 2, "structure": "One Re lies 1.26 Å along the normal from a site of B, with 2 N at 1.88 Å and 1 O at 2.05 Å. One O lies 0.23 Å along the normal and 0.17 Å sideways from a site of N, with 2 B at 1.44 Å and 1 Re at 2.05 Å. The two sites are 1.44 Å apart. The sheet bends by 0.8 Å across the cell. The Re and the O are 2.05 Å apart."}, {"higher_by_eV": {"HSE06": 0.57}, "net_spin_μB": 0, "structure": "One Re lies 0.74 Å along the normal and 0.57 Å sideways from a site of B, with 1 O at 1.67 Å, 3 N at 1.91, 1.97 and 2.46 Å and 3 B at 2.14, 2.35 and 2.52 Å. One O lies 2.37 Å along the normal and 0.74 Å sideways from a site of B, with 1 Re at 1.67 Å. A site of N is empty, and around it B–B is 2.61 Å, against 2.50 Å in the perfect sheet. The two sites are 1.44 Å apart. The sheet bends by 0.3 Å across the cell. The Re and the O are 1.67 Å apart."}]}, {"charge": 0, "method": "HSE06", "net_spin_μB": 1, "structure": "One Re lies 0.94 Å along the normal and 0.56 Å sideways from a site of B, with 1 O at 1.68 Å, 2 N at 1.99 Å and 2 B at 2.23 Å. One O lies 2.58 Å along the normal and 0.52 Å sideways from a site of N, with 1 Re at 1.68 Å. From it, that site's other neighbours are 2 B at 3.07 Å. The two sites are 1.44 Å apart. The sheet bends by 0.6 Å across the cell. The Re and the O are 1.67 Å apart.", "largest_moments_μB": ["Re 0.86"], "Bader_charges_e": ["Re +1.70", "O -0.86"], "one_electron_levels_in_the_gap_eV": {"HSE06": ["0.26: up, filled, 56% on N, 26% on B, 16% on Re", "0.37: up, filled, 56% on Re, 22% on N, 16% on B, 6% on O", "3.68: up, empty, 39% on B, 27% on Re, 18% on N, 16% on O", "5.30: up, empty, 34% on Re, 28% on B, 20% on O, 18% on N", "5.57: up, empty, 37% on Re, 28% on B, 19% on O, 16% on N", "0.37: down, filled, 47% on N, 31% on B, 20% on Re", "3.52: down, empty, 67% on Re, 14% on N, 13% on B, 5% on O", "3.86: down, empty, 43% on B, 26% on Re, 18% on N, 14% on O", "5.55: down, empty, 34% on B, 31% on Re, 18% on N, 17% on O"], "r²SCAN+rVV10 with spin–orbit coupling": ["0.29: filled", "0.38: filled", "0.61: filled", "2.57: empty", "2.79: empty", "3.01: empty", "4.32: empty", "4.58: empty", "4.75: empty", "4.97: empty"]}, "nearest_atoms": ["Re 0.00 -0.17 1.33", "O -0.01 0.19 2.96", "B -1.35 1.38 0.47", "B 1.36 1.38 0.48", "N -1.34 -1.40 0.52", "N 1.35 -1.40 0.54", "N -1.26 2.81 0.37", "N 1.27 2.81 0.37", "B -1.26 -2.84 0.39", "B 1.27 -2.84 0.41", "B -2.57 -0.73 0.24", "N -2.58 0.71 0.20", "B 2.58 -0.73 0.28", "N 2.59 0.71 0.22", "B 0.01 3.53 0.38", "N 0.00 -3.56 0.41"], "next_states_found": [{"higher_by_eV": {"HSE06": 1.15}, "net_spin_μB": 3, "structure": "One Re lies 1.49 Å along the normal and 0.16 Å sideways from a site of B, with 2 N at 1.92 Å, 1 O at 2.58 Å and 2 B at 2.81 Å. One O lies 0.14 Å along the normal and 0.10 Å sideways from a site of N, with 2 B at 1.39 Å and 1 Re at 2.58 Å. The two sites are 1.44 Å apart. The sheet bends by 0.7 Å across the cell. The Re and the O are 2.58 Å apart."}]}, {"charge": -1, "method": "HSE06", "net_spin_μB": 0, "structure": "One Re lies 1.01 Å along the normal and 0.67 Å sideways from a site of B, with 1 O at 1.68 Å, 2 N at 2.08 Å and 2 B at 2.16 Å. One O lies 2.65 Å from the sheet's middle plane, leaning from its nearest atom, with 1 Re at 1.68 Å. A site of N is empty, and around it B–B is 2.75 Å, against 2.50 Å in the perfect sheet. The two sites are 1.44 Å apart. The sheet bends by 0.7 Å across the cell. The Re and the O are 1.67 Å apart.", "Bader_charges_e": ["Re +1.47", "O -0.93"], "one_electron_levels_in_the_gap_eV": {"HSE06": ["0.17: filled, 37% on B, 35% on N, 15% on Re, 13% on O", "0.53: filled, 73% on N, 21% on B, 5% on Re", "0.61: filled, 71% on N, 17% on B, 7% on O", "1.43: filled, 41% on B, 31% on N, 26% on Re", "3.07: filled, 68% on Re, 15% on B, 14% on N", "5.03: empty, 48% on B, 24% on Re, 16% on N, 13% on O"], "r²SCAN+rVV10 with spin–orbit coupling": ["0.07 (×2): filled", "0.15 (×2): filled", "0.50 (×2): filled", "0.65 (×2): filled", "1.33 (×2): filled", "3.08 (×2): filled", "4.08 (×2): empty"]}, "charge_correction_eV": 0.97, "nearest_atoms": ["Re 0.00 -0.12 1.50", "O 0.00 0.26 3.13", "N 1.34 -1.46 0.64", "N -1.34 -1.46 0.64", "B 1.38 1.29 0.63", "B -1.38 1.29 0.63", "B 1.26 -2.87 0.50", "B -1.26 -2.87 0.50", "N -1.28 2.75 0.52", "N 1.28 2.75 0.51", "B 2.55 -0.80 0.31", "B -2.55 -0.80 0.31", "N 2.59 0.65 0.20", "N -2.59 0.65 0.21", "B 0.00 3.45 0.52", "N 0.00 -3.62 0.52"], "next_states_found": [{"higher_by_eV": {"HSE06": 0.3}, "net_spin_μB": 2, "structure": "One Re lies 1.01 Å along the normal and 0.62 Å sideways from a site of B, with 1 O at 1.72 Å, 2 N at 2.06 Å and 2 B at 2.16 Å. One O lies 2.69 Å from the sheet's middle plane, leaning from its nearest atom, with 1 Re at 1.72 Å. A site of N is empty, and around it B–B is 2.60 Å, against 2.50 Å in the perfect sheet. The two sites are 1.44 Å apart. The sheet bends by 0.6 Å across the cell. The Re and the O are 1.72 Å apart."}]}], "lowest_neutral_shapes_of_the_search": [{"method": "r²SCAN+rVV10, roughly, in the small cell", "above_the_lowest_eV": 0.0, "net_spin_μB": 1, "structure": "One Re lies 0.94 Å along the normal and 0.57 Å sideways from a site of B, with 1 O at 1.69 Å, 2 N at 2.00 Å and 2 B at 2.22 Å. One O lies 2.59 Å along the normal and 0.50 Å sideways from a site of N, with 1 Re at 1.69 Å. From it, that site's other neighbours are 2 B at 3.07 Å. The two sites are 1.44 Å apart. The sheet bends by 0.4 Å across the cell. The Re and the O are 1.69 Å apart."}, {"method": "r²SCAN+rVV10, roughly, in the small cell", "above_the_lowest_eV": 1.06, "net_spin_μB": 3, "structure": "One Re lies 0.84 Å along the normal and 0.50 Å sideways from a site of B, with 1 O at 1.93 Å, 2 N at 1.94 and 1.99 Å and 3 B at 2.25, 2.41 and 2.76 Å. One O lies 1.71 Å along the normal and 0.94 Å sideways from a site of N, with 1 B at 1.39 Å and 1 Re at 1.93 Å. From it, that site's other neighbours are 1 B at 2.91 Å. The two sites are 1.45 Å apart. The sheet bends by 0.6 Å across the cell. The Re and the O are 1.93 Å apart."}, {"method": "r²SCAN+rVV10, roughly, in the small cell", "above_the_lowest_eV": 1.4, "net_spin_μB": 5, "structure": "One Re lies 1.51 Å along the normal from a site of B, with 2 N at 1.98 Å and 1 O at 2.36 Å. One O lies 0.07 Å along the normal and 0.12 Å sideways from a site of N, with 2 B at 1.40 Å and 1 Re at 2.36 Å. The two sites are 1.44 Å apart. The sheet bends by 0.4 Å across the cell. The Re and the O are 2.36 Å apart."}], "run_times": ["r²SCAN+rVV10 single point in our DFT code (50 atoms): 9 s on 4 vCPUs (AMD EPYC).", "r²SCAN+rVV10 rough relaxations of the search, up to eight in turn, in our DFT code, 18 runs (50 atoms): 42 to 7,491 s each on 4 vCPUs (AMD EPYC, AMD EPYC 9755).", "relaxations with a learned potential, and not DFT (50 atoms): 16 s on one shared H100.", "r²SCAN+rVV10 single point in our DFT code, 6 runs (162 atoms): 28 to 148 s each on 16 vCPUs (AMD EPYC, AMD EPYC 9755, Intel Xeon 6975P-C).", "r²SCAN+rVV10 relaxation in our DFT code, 11 runs (162 atoms): 211 to 2,220 s each on 16 vCPUs (AMD EPYC, AMD EPYC 9755, Intel Xeon 6975P-C).", "HSE06 single point in our DFT code (162 atoms): 16 s on one H200.", "HSE06 relaxation in our DFT code, 9 runs (162 atoms): 16 to 62 s each on one H100.", "HSE06 relaxation in our DFT code, 2 runs (162 atoms): 24 to 44 s each on one H200.", "HSE06 search for a lower electronic state in our DFT code, 4 runs (162 atoms): 28 to 58 s each on one H100.", "r²SCAN+rVV10 search for a lower electronic state in our DFT code, 5 runs (162 atoms): 252 to 1,212 s each on 16 vCPUs (AMD EPYC 9755).", "screened hybrid single point in our DFT code (162 atoms): 33 s on one H200.", "screened hybrid single point with a search for a lower electronic state in our DFT code, 4 runs (162 atoms): 63 to 135 s each on one H100.", "rev-vdW-DF2 single point in our DFT code (162 atoms): 27 s on 16 vCPUs (AMD EPYC).", "rev-vdW-DF2 relaxation with a search for a lower electronic state in our DFT code, 4 runs (162 atoms): 173 to 731 s each on 16 vCPUs (AMD EPYC 9755).", "r²SCAN+rVV10 spin–orbit single point in our DFT code (162 atoms): 14 s on one H200.", "r²SCAN+rVV10 spin–orbit single point with a search for a lower electronic state in our DFT code, 4 runs (162 atoms): 21 to 47 s each on one H100."]}